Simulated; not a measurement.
{"formula": "Sr2Ir2InSn3", "space_group": "Cm", "property": "electric field gradients and quadrupole couplings", "method": {"name": "r²SCAN", "program": "dft", "known_error": "These runs use's own PAW data, which differ from the ground state's."}, "notes": ["The gradients are for atoms at rest. Vzz is the tensor's principal value of largest size. A coupling is the size of eQVzz/h, for the isotope's tabulated quadrupole moment Q (Stone, IAEA, INDC(NDS)-0833, 2021). A site's number counts its element's sites in the structure's order.", "Spin–orbit coupling is left out, which can move the gradients at and beside Ir, In and Sn. In our tests it moved some heavy elements' by next to nothing, and Bi's in Bi₂Se₃ by over half."], "caution": "Some of these results are doubtful; see the notes after them.", "values": {"sites": {"Sr1": {"Vzz_1e21_V_per_m2": -7.02, "asymmetry": 0.87, "isotope": "87Sr", "quadrupole_coupling_size_MHz": 51.8, "highest_NQR_line_MHz": 8.07}, "Sr2": {"Vzz_1e21_V_per_m2": -7.49, "asymmetry": 0.76, "isotope": "87Sr", "quadrupole_coupling_size_MHz": 55.2, "highest_NQR_line_MHz": 8.76}, "Ir1": {"Vzz_1e21_V_per_m2": -11.3, "asymmetry": 0.18, "Vzz_axis": "along b", "isotope": "191Ir", "quadrupole_coupling_size_MHz": 224, "highest_NQR_line_MHz": 112}, "Ir2": {"Vzz_1e21_V_per_m2": -7.65, "asymmetry": 0.49, "Vzz_axis": "along b", "isotope": "191Ir", "quadrupole_coupling_size_MHz": 151, "highest_NQR_line_MHz": 78.5}, "In": {"Vzz_1e21_V_per_m2": 12.4, "asymmetry": 0.14, "isotope": "115In", "quadrupole_coupling_size_MHz": 231, "highest_NQR_line_MHz": 38.4}, "Sn1": {"Vzz_1e21_V_per_m2": 15.7, "asymmetry": 0.12}, "Sn2": {"Vzz_1e21_V_per_m2": 14.7, "asymmetry": 0.38}, "Sn3": {"Vzz_1e21_V_per_m2": 13.2, "asymmetry": 0.3}}}, "structure": {"cell": {"a": 11.527, "b": 4.398, "c": 7.669, "beta": 90.37}, "sites": [["Sr", "2a", 0, 0, 0], ["Sr", "2a", 0.1208, 0, 0.5019], ["Ir", "2a", 0.2754, 0, 0.9976], ["Ir", "2a", 0.8438, 0, 0.509], ["In", "2a", 0.4073, 0, 0.3021], ["Sn", "2a", 0.4042, 0, 0.698], ["Sn", "2a", 0.7142, 0, 0.8052], ["Sn", "2a", 0.7203, 0, 0.2029]], "relaxed_in": "r²SCAN", "starting_structure": "a calculated one from the Open Quantum Materials Database"}, "ground_state": {"method": "r²SCAN", "program": "dft", "energy_above_hull_meV_per_atom": 0, "magnetic_order": "none"}, "notes_on_the_results": {"notes": ["By Löwdin's projections in the DFT code, Ir1's d orbitals hold 8.22 electrons, and dxy + dx²−y² − (dxz + dyz)/2 − dz² is −0.01, with z along the axis of Vzz; Ir2's d orbitals hold 8.24 electrons, and dxy + dx²−y² − (dxz + dyz)/2 − dz² is −0.05, with z along the axis of Vzz. These counts move charge from anions to cations, so they compare only between sites with like neighbours, and to about 0.03 electron. A positive imbalance makes Vzz more positive, but uneven p orbitals, which aren't counted, often outweigh it.", "The gradient at Ir1 and Ir2 is less sure than the known error says.", "At Sr1, Sr2, In, Sn1, Sn2 and Sn3, a coarser mesh of k-points may change the gradient by up to a quarter, or by 0.04 × 10²¹ V/m² where it is small.", "Where the asymmetry is near 1, Vzz's sign and axis say little."]}, "run_times": {"this_property": ["r²SCAN single point with electric field gradients (8 atoms, 2,058 k-points): 74 s on 16 vCPUs (Intel Xeon).", "r²SCAN single point with electric field gradients on a coarser k-mesh as a check (8 atoms, 960 k-points): 1.9 min on 4 vCPUs (Intel Xeon).", "r²SCAN single point (8 atoms, 540 k-points): 25 s on 16 vCPUs (AMD EPYC).", "Together these used 34 vCPU-minutes."]}}